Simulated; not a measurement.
{"formula": "Ni2RhPt8", "space_group": "P-1", "property": "plasma frequency and Fermi velocity", "method": {"name": "r²SCAN", "program": "The DFT code and BoltzTraP2 26.3.1", "known_error": "In our tests on 28 metals, its plasma frequencies missed the measured ones by 13% in the median and were mostly too high, most of all in the magnets Fe and FeSn, at 1.7 and 2.6 times the measured."}, "notes": ["BoltzTraP2 interpolated the bands from 14216 irreducible k-points. The sums over the Fermi surface are at 300 K, without spin–orbit coupling. The plasma frequency is Drude's, unscreened. All electrons are taken to have one mean free path λ, which isn't calculated. Correlations that make electrons heavier are left out.", "These are the figures of the magnetic order that is given, and can change much with that order.", "The remaining notes are on the crystal's structure and ground state.", "The magnetic orders were compared without spin–orbit coupling, which is strong on Rh, and can change which is lowest.", "r²SCAN can give a metal moments that are too large, or that the real one lacks, and can choose the wrong order."], "values": {"plasma_frequency_eV": 3.88, "rms_fermi_velocity_1e5_m_per_s": 2.75, "resistivity_times_mean_free_path_1e-16_ohm_m2": 10.6, "lowest_plasma_frequency_eV": 3.56, "highest_plasma_frequency_eV": 4.16, "resistivity_times_mean_free_path_along_best_axis_1e-16_ohm_m2": 9.45, "resistivity_times_mean_free_path_along_worst_axis_1e-16_ohm_m2": 12.3, "spin_polarisation_of_current_percent": 2}, "structure": {"cell": {"a": 4.74, "b": 6.121, "c": 6.122, "alpha": 107.25, "beta": 104.58, "gamma": 97.84}, "sites": [["Ni", "2i", 0.0906, 0.8181, 0.3643], ["Rh", "1a", 0, 0, 0], ["Pt", "2i", 0.1792, 0.6311, 0.7223], ["Pt", "2i", 0.2696, 0.4516, 0.0905], ["Pt", "2i", 0.3503, 0.2573, 0.4519], ["Pt", "2i", 0.4563, 0.0899, 0.8146]], "relaxed_in": "r²SCAN", "starting_structure": "a calculated one from the Alexandria database"}, "ground_state": {"method": "r²SCAN", "program": "dft", "energy_above_hull_meV_per_atom": 27, "magnetic_order": "ferromagnetic"}, "notes_on_the_results": {"notes": ["The plasma frequency is 4.16 eV at 18° from [1−11], 3.90 at 17° from a and 3.56 at 16° from [111], with a root mean square of 3.88.", "The resistivity times λ is 9.45 × 10⁻¹⁶ Ω m² at 20° from [01−1], 10.4 at 12° from a and 12.3 at 20° from the normal to the ac plane, with a harmonic mean of 10.6.", "The mean plasma frequency is 2.77 eV for the majority spin and 2.72 eV for the minority spin, which add in squares. In these sums the two spins have 0.47 and 0.64 states per eV and atom, with root-mean-square velocities of 3.02 and 2.54 × 10⁵ m/s. With one relaxation time, the current's spin polarisation is 2%, in favour of the majority spin."]}, "run_times": {"this_property": ["r²SCAN single point with band energies, 60 runs (11 atoms, 640 k-points, spin-polarised): from 65 s (bands at 407 k-points) to 6.2 min (bands at 364 k-points) on 16 vCPUs, summing to 2.4 h.", "BoltzTraP2, band interpolation and Boltzmann transport, 3 runs (11 atoms, 22 bands): from 12 s (246 irreducible k-points) to 27 s (1,822 irreducible k-points) on 4 vCPUs (AMD EPYC), summing to 54 s.", "BoltzTraP2, band interpolation and Boltzmann transport, 2 runs (11 atoms, 22 bands): 70 s (5,222 irreducible k-points) and 11 min (14,216 irreducible k-points) on 32 vCPUs (Intel Xeon).", "Together these used 45 vCPU-hours."]}}